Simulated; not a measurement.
{"formula": "CuF2", "space_group": "Cmmm", "property": "effective masses", "method": {"name": "r²SCAN without spin–orbit coupling or phonons, as the bare bands' conductivity masses, averaged over each edge's carriers at 300 K", "program": "The DFT code and BoltzTraP2 26.3.1", "known_error": "We have no test on magnets or on bands as narrow as its holes', whose masses depend strongly on the functional, and whose real carriers often hop as small polarons."}, "notes": ["The layers lie in the ac plane.", "By the lengths of its bonds it only just counts as layered, so the mass within its layers needn't be that of separate sheets.", "A carrier's mass is the harmonic mean over directions.", "The distance to the next band is the least at one k-point, among the states within 0.1 eV of the edge.", "The masses are averaged over magnetic domains.", "The moments are held in their order, which a real crystal may have lost at 300 K. Another order, even of nearly the same energy, can halve or double a heavy mass.", "The remaining notes are on the crystal's structure and ground state.", "r²SCAN can choose the wrong magnetic order, or give one to a crystal that really has none."], "caution": "Some of these results are doubtful; see the notes after them.", "values": {"electron_mass_mₑ": 2.0, "electron_masses_by_direction_mₑ": {"along c": 1.3, "along a": 1.5, "along b": 9.6}, "electron_mass_within_layers_mₑ": 1.4, "electron_density_of_states_mass_mₑ": 2.9, "effective_density_of_conduction_states_at_300_K_per_cm3": 1.2e+20, "distance_to_the_next_conduction_band_of_its_spin_eV": "over 5", "hole_mass_mₑ": 3.8, "hole_masses_by_direction_mₑ": {"along a": 2.8, "along b": 3.5, "along c": 6.6}, "hole_mass_within_layers_mₑ": 4.0, "hole_density_of_states_mass_mₑ": 3.9, "effective_density_of_valence_states_at_300_K_per_cm3": 1.9e+20, "distance_to_the_next_valence_band_of_its_spin_eV": 0.46}, "structure": {"cell": {"a": 3.836, "b": 5.052, "c": 3.696}, "sites": [["Cu", "2a", 0, 0, 0], ["F", "2b", 0.5, 0, 0], ["F", "2d", 0, 0, 0.5]], "relaxed_in": "r²SCAN", "starting_structure": "a calculated one from the Open Quantum Materials Database"}, "ground_state": {"method": "r²SCAN", "program": "dft", "energy_above_hull_meV_per_atom": 93, "magnetic_order": "antiferromagnetic"}, "notes_on_the_results": {"notes": ["Electrons: 1.30 mₑ along c, 1.51 along a and 9.62 along b, with a harmonic mean of 1.95. Within the layers the mass runs from 1.30 mₑ along c to 1.51 along a, with a harmonic mean of 1.40. Their density-of-states mass, with all bands and valleys, is 2.85 mₑ. At the edge's own wavevector, the next band of its spin lies 6.24 eV higher. Among the states within 0.1 eV of the edge, that vertical distance falls to about 5.60 eV.", "The gap of these bands, 1.27 eV, is well under HSE06's, 4.54, but HSE06 can overstate the gaps of such compounds, so either may be the nearer.", "The magnetic cell is twice as large as the crystal's primitive cell. That folds the bands, so the next band can be the same one, brought from another wavevector.", "The remaining notes are on the crystal's structure and ground state.", "The crystal's relaxation began in space group P-1 with 3 atoms in the primitive cell, and ended within 0.03 Å of the higher symmetry of space group Cmmm.", "The crystal lies 93 meV per atom above another structure of this formula, a measured one (COD 1533167) in space group P2_1/c.", "Without a U, the gap in r²SCAN of a compound with moments on an open d shell can be several times too narrow."]}, "run_times": {"this_property": ["r²SCAN single point with band energies, 5 runs (6 atoms, 588 k-points, spin-polarised): from 9 s (bands at 320 k-points) to 31 s (bands at 394 k-points) on 16 vCPUs, summing to 80 s.", "BoltzTraP2, band interpolation and Boltzmann transport (6 atoms, 6 bands, 727 irreducible k-points): 27 s on 4 vCPUs (AMD EPYC).", "Together these used 23 vCPU-minutes."]}}